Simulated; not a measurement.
{"material": "amorphous SiO₂/largely crystalline HfO₂ with an oxide layer of 50% Ce and 50% Dy", "family": "dipole layers between amorphous silica and largely crystalline hafnia", "design": {"dopant": "Ce", "codopant": "Dy", "share": 50}, "added_cations_1e14_per_cm2": {"Ce": 3.63, "Dy": 3.63}, "method": "Learned potentials made this structure. NEP89 quenched the two films, and PET-MAD relaxed them, and then, with every mass set to 25 u, melted the middle of the stack at 5000 K, held it at 3200 K for 4.5 ps, cooled it to 1400 K in 9 ps and then to 100 K, and relaxed it. r²SCAN in our DFT code at 500 eV (PAW, Γ point, dipole correction) then relaxed it for up to 12 steps, towards 0.12 eV/Å. Atoms tagged 0 stayed where the potentials put them, and those tagged 2 moved as one body. The undoped stacks' and crystalline oxides' values were calculated beforehand in our DFT code, with the same PAW files. A threshold shift is the vacuum step of a blank, which is the same stack with a layer of HfO₂, less this stack's. The learned potential is poor for open 4f shells, so it melted Y in place of Dy, and only the DFT relaxation tells the two apart. There Dy is trivalent, with its 4f electrons held in the core, so their levels are left out of the gap.", "check_against_measurements": "This method missed its check: for six elements, differences between mean shifts were 0.32 V off, where 0.25 was allowed and predicting no change gives 0.44. That supports a large change's direction, and not its size. The other quantities are unchecked. No measured shift was compared for Ce. Measured with Dy alone, in other stacks: about −0.25 V from a 1 nm cap, of which an unknown share reached the interface (Van Elshocht et al., Journal of Vacuum Science and Technology B 27, 209, 2009).", "limits": "There is no silicon channel, gate metal or fixed charge, and the layer was put at the interface by hand. The potentials have no explicit long-range electrostatics. PET-MAD's energies favour large dipoles more than r²SCAN's do, so it probably exaggerates differences between layers. The slab's free faces can set its gap. The melt's height is fixed by an assumed volume for each oxide, which the added thickness mostly repeats.", "note": "This is one small glass. Its step scatters from glass to glass by 0.6 to 1.2 V, depending on the layer, so only the mean of many is a prediction. A state's shares are as our DFT code divides it among the atoms, and another division would give other shares.", "caution": "Some of these results are doubtful; see the notes after them.", "zero_of_the_shifts": "The blank only adds HfO₂ to HfO₂, which should shift nothing, yet its vacuum step lies 0.26 ± 0.05 V from that of the stack with no layer, for an unknown cause. So the zero of these shifts is unsure by about that much, and those from the blank were mostly more negative than the measured ones.", "threshold_shift_of_all_cells_V": {"mean": -0.493, "standard_error": 0.064, "cells": 121, "mean_from_the_stack_with_no_layer": -0.224}, "r2SCAN": {"vacuum_step_hafnia_less_silica_eV": 0.453, "slab_gap_eV": 0.724, "highest_filled_state_shares": {"Si": 0.0, "O": 0.96, "Hf": 0.04, "Dy": 0.0, "Ce": 0.0}, "lowest_empty_state_shares": {"Si": 0.0, "O": 0.03, "Hf": 0.0, "Dy": 0.0, "Ce": 0.96}, "threshold_shift_V": -1.72, "largest_force_left_eV_per_angstrom": 0.585, "dopants": {"Ce": {"effective_coordination_number": 4.26, "oxygen_bond_angstrom": 2.167, "share_of_its_oxygens_on_Si": 0.37, "share_of_its_oxygens_on_Hf": 0.63}, "Dy": {"effective_coordination_number": 6.01, "oxygen_bond_angstrom": 2.313, "share_of_its_oxygens_on_Si": 0.48, "share_of_its_oxygens_on_Hf": 0.67}}, "Si_O_Si_bridges": 40, "oxygens_on_one_Si": 16, "O_O_bonds": 0}, "structure_from_the_learned_potentials": {"cell_angstrom": [10.5, 10.5, 29.0], "elements": "Si O Si O O O O O O Si O O Si O O O Si O O O Si O O O Si O O O O O Si O Si Si Si Si Si Si O O O O O Si Si O O O Si O O Si O Si Si O O Si O Si O O O O Si O O O O O Si O O O O Hf O O O O Hf O O Hf O Hf Hf O O O O O Hf O Hf O Hf O Hf Hf Hf O Hf O Hf O Hf O Hf O O Hf O O Hf O Hf O O O O O O Hf Hf Hf Hf O O O O Hf O O O O O O O O O Hf O O Dy Ce O O O Ce O O O Dy Dy O O O O O Dy Ce O O Ce O", "tags": "1101011001111011100000001111101011110001110010010010100110011011100100011222211212221212111121121112121222112221121122111211122112222222111122121111111111111111111111", "positions_angstrom": [[9.691, 10.117, 15.03], [8.69, 5.874, 12.627], [9.562, 9.841, 6.352], [0.153, 7.335, 11.521], [8.583, 8.67, 5.744], [9.938, 0.513, 13.708], [1.543, 1.417, 11.944], [3.155, 3.699, 7.907], [9.185, 4.072, 5.647], [5.016, 3.278, 11.105], [2.851, 0.281, 9.861], [1.79, 9.175, 12.518], [7.15, 7.823, 9.607], [2.905, 9.26, 7.639], [4.082, 8.375, 9.878], [5.963, 3.209, 9.805], [2.877, 9.27, 9.283], [1.441, 1.63, 7.342], [7.373, 2.01, 5.826], [2.531, 6.176, 7.357], [7.741, 3.559, 6.278], [5.068, 5.57, 7.636], [2.299, 7.861, 5.416], [6.284, 1.317, 8.098], [2.335, 1.683, 10.571], [1.303, 2.47, 9.571], [10.219, 9.969, 10.937], [5.192, 4.652, 11.861], [4.535, 0.317, 13.585], [8.574, 0.166, 7.368], [4.486, 6.918, 10.575], [7.752, 3.458, 7.934], [5.0, 7.26, 13.556], [7.106, 2.414, 9.033], [9.058, 7.184, 11.761], [5.894, 1.062, 13.279], [7.122, 0.737, 6.841], [2.515, 6.272, 5.739], [0.587, 4.054, 7.362], [4.126, 8.027, 14.703], [8.154, 3.301, 12.267], [3.759, 5.761, 9.72], [2.121, 0.061, 5.438], [1.067, 1.28, 5.774], [7.077, 9.186, 12.103], [4.037, 5.784, 5.262], [10.129, 0.573, 5.439], [1.52, 8.481, 9.805], [3.575, 5.255, 8.191], [0.416, 9.106, 6.863], [8.498, 8.494, 12.464], [7.108, 8.424, 6.442], [3.442, 0.19, 16.012], [5.492, 5.781, 6.076], [1.964, 9.177, 6.313], [6.936, 9.181, 10.47], [4.153, 6.979, 12.162], [1.657, 3.068, 8.079], [7.347, 8.009, 8.002], [9.308, 4.416, 12.102], [8.564, 7.172, 10.161], [6.373, 9.893, 6.283], [5.822, 6.066, 14.31], [3.572, 2.691, 10.728], [0.853, 8.852, 11.298], [0.985, 2.749, 5.064], [1.237, 5.369, 5.191], [8.273, 1.753, 9.933], [6.233, 7.219, 5.81], [6.572, 4.59, 5.75], [0.334, 4.105, 5.762], [6.058, 6.793, 10.15], [6.738, 1.86, 14.42], [2.261, 8.391, 22.115], [0.498, 3.458, 23.93], [4.01, 7.278, 22.402], [5.755, 5.871, 21.916], [0.551, 1.944, 20.25], [5.595, 2.268, 12.25], [7.514, 0.651, 23.867], [5.681, 7.584, 19.115], [4.006, 3.462, 23.928], [0.504, 0.649, 23.873], [4.003, 2.027, 22.404], [1.904, 1.306, 17.93], [0.51, 7.275, 22.408], [9.364, 2.772, 19.394], [7.502, 3.461, 23.926], [1.726, 2.238, 15.167], [1.556, 6.799, 17.87], [0.502, 7.247, 20.263], [7.14, 3.484, 17.601], [9.252, 4.61, 23.503], [0.461, 5.196, 15.901], [5.567, 0.573, 19.788], [2.248, 0.614, 21.918], [9.263, 6.189, 19.766], [2.763, 3.845, 17.699], [7.819, 9.451, 17.317], [2.252, 4.61, 23.504], [2.276, 7.958, 19.372], [5.754, 3.142, 22.108], [1.072, 4.744, 17.811], [4.002, 5.902, 23.87], [0.5, 2.024, 22.401], [4.016, 8.71, 23.93], [6.39, 2.039, 16.44], [5.777, 5.681, 18.45], [5.755, 4.612, 23.498], [7.509, 8.71, 23.928], [5.76, 8.394, 22.107], [3.144, 2.226, 16.556], [3.88, 10.024, 19.863], [9.253, 5.87, 21.923], [2.386, 0.934, 19.848], [0.689, 9.751, 15.683], [9.263, 9.863, 23.499], [9.263, 8.392, 22.115], [8.847, 8.735, 15.29], [4.067, 2.092, 20.308], [6.62, 7.833, 17.079], [0.514, 8.707, 23.936], [4.848, 3.024, 15.749], [4.651, 9.179, 16.223], [0.157, 0.204, 17.739], [7.505, 2.026, 22.397], [5.762, 9.86, 23.498], [8.075, 4.43, 19.866], [4.024, 8.263, 17.863], [5.757, 0.618, 21.916], [7.501, 5.903, 23.875], [7.51, 7.278, 22.403], [4.006, 0.651, 23.872], [2.251, 3.138, 22.118], [9.258, 0.617, 21.912], [2.246, 5.866, 21.92], [4.0, 7.259, 20.24], [7.219, 2.026, 20.204], [6.331, 10.411, 16.304], [9.687, 4.684, 10.564], [0.504, 5.899, 23.88], [2.261, 9.86, 23.504], [1.335, 9.728, 19.198], [9.252, 3.145, 22.11], [6.466, 4.067, 13.544], [6.043, 3.855, 19.583], [9.057, 0.88, 18.648], [1.562, 4.986, 9.553], [0.076, 4.577, 19.541], [0.168, 6.068, 9.221], [9.066, 6.222, 17.686], [7.125, 0.228, 12.533], [8.138, 4.22, 15.173], [7.175, 5.603, 16.66], [10.47, 7.415, 16.374], [5.212, 1.634, 18.069], [6.623, 9.541, 19.01], [10.481, 3.826, 13.051], [9.056, 0.605, 16.191], [9.702, 8.89, 17.829], [2.29, 0.282, 13.884], [10.116, 3.305, 15.164], [7.492, 7.193, 20.167], [10.237, 3.069, 17.49], [9.58, 1.368, 11.595], [6.033, 8.388, 12.974]]}, "structure_after_r2SCAN": {"cell_angstrom": [10.5, 10.5, 29.0], "elements": "Si O Si O O O O O O Si O O Si O O O Si O O O Si O O O Si O O O O O Si O Si Si Si Si Si Si O O O O O Si Si O O O Si O O Si O Si Si O O Si O Si O O O O Si O O O O O Si O O O O Hf O O O O Hf O O Hf O Hf Hf O O O O O Hf O Hf O Hf O Hf Hf Hf O Hf O Hf O Hf O Hf O O Hf O O Hf O Hf O O O O O O Hf Hf Hf Hf O O O O Hf O O O O O O O O O Hf O O Dy Ce O O O Ce O O O Dy Dy O O O O O Dy Ce O O Ce O", "tags": "1101011001111011100000001111101011110001110010010010100110011011100100011222211212221212111121121112121222112221121122111211122112222222111122121111111111111111111111", "positions_angstrom": [[9.616, 10.734, 14.768], [8.703, 6.234, 12.573], [9.562, 9.841, 6.352], [0.168, 7.657, 11.604], [8.583, 8.67, 5.744], [9.811, 0.856, 13.285], [1.739, 1.636, 11.905], [3.155, 3.699, 7.907], [9.185, 4.072, 5.647], [4.952, 3.468, 11.026], [3.001, 0.302, 9.838], [1.931, 9.467, 12.458], [7.144, 7.943, 9.606], [2.905, 9.26, 7.639], [4.202, 8.332, 9.82], [5.993, 3.24, 9.833], [3.013, 9.261, 9.281], [1.441, 1.63, 7.342], [7.373, 2.01, 5.826], [2.531, 6.176, 7.357], [7.741, 3.559, 6.278], [5.068, 5.57, 7.636], [2.299, 7.861, 5.416], [6.284, 1.317, 8.098], [2.466, 1.715, 10.485], [1.288, 2.407, 9.554], [10.414, 10.246, 10.775], [4.999, 4.949, 11.608], [4.649, 0.494, 13.816], [8.574, 0.166, 7.368], [4.557, 6.831, 10.628], [7.752, 3.458, 7.934], [4.875, 7.692, 13.508], [7.093, 2.435, 9.026], [9.06, 7.565, 11.749], [5.855, 1.382, 13.287], [7.122, 0.737, 6.841], [2.515, 6.272, 5.739], [0.587, 4.054, 7.362], [3.996, 8.47, 14.612], [7.679, 3.827, 12.079], [3.658, 5.857, 9.677], [2.121, 0.061, 5.438], [1.067, 1.28, 5.774], [6.991, 9.529, 11.992], [4.037, 5.784, 5.262], [10.129, 0.573, 5.439], [1.635, 8.54, 9.851], [3.575, 5.255, 8.191], [0.416, 9.106, 6.863], [8.439, 8.88, 12.399], [7.108, 8.424, 6.442], [3.231, 0.937, 15.867], [5.492, 5.781, 6.076], [1.964, 9.177, 6.313], [6.862, 9.347, 10.366], [4.091, 7.184, 12.154], [1.657, 3.068, 8.079], [7.347, 8.009, 8.002], [8.962, 4.722, 11.905], [8.642, 7.498, 10.145], [6.373, 9.893, 6.283], [5.735, 6.533, 14.29], [3.602, 2.822, 10.464], [0.96, 9.116, 11.283], [0.985, 2.749, 5.064], [1.237, 5.369, 5.191], [8.295, 1.832, 9.903], [6.233, 7.219, 5.81], [6.572, 4.59, 5.75], [0.334, 4.105, 5.762], [6.147, 6.829, 10.188], [6.739, 2.26, 14.312], [1.728, 9.253, 21.804], [-0.035, 4.32, 23.619], [3.477, 8.139, 22.091], [5.223, 6.733, 21.605], [-0.147, 2.537, 19.663], [5.21, 2.581, 12.374], [6.981, 1.513, 23.556], [5.117, 8.403, 18.807], [3.473, 4.324, 23.618], [-0.028, 1.511, 23.562], [3.471, 2.888, 22.093], [1.629, 2.162, 17.632], [-0.023, 8.136, 22.098], [8.559, 3.697, 19.03], [6.969, 4.322, 23.615], [1.552, 2.885, 14.883], [1.123, 7.503, 17.686], [-0.049, 8.106, 19.955], [6.994, 4.323, 17.614], [8.72, 5.472, 23.192], [0.035, 5.877, 15.755], [5.139, 1.418, 19.489], [1.716, 1.476, 21.608], [8.72, 7.046, 19.494], [2.465, 4.658, 17.317], [7.461, 10.135, 17.296], [1.719, 5.471, 23.193], [1.756, 8.782, 19.104], [5.221, 4.004, 21.798], [0.721, 5.448, 17.582], [3.47, 6.763, 23.559], [-0.033, 2.886, 22.09], [3.483, 9.572, 23.619], [6.413, 2.802, 16.309], [5.282, 6.48, 18.14], [5.222, 5.473, 23.187], [6.977, 9.572, 23.617], [5.228, 9.256, 21.796], [2.992, 2.955, 16.296], [3.458, 10.886, 19.597], [8.72, 6.732, 21.612], [1.967, 1.739, 19.557], [0.572, 10.04, 15.161], [8.73, 10.724, 23.188], [8.731, 9.254, 21.804], [8.478, 9.64, 15.201], [3.603, 2.973, 19.99], [6.133, 8.643, 16.822], [-0.018, 9.569, 23.625], [4.815, 3.686, 15.446], [4.516, 9.913, 15.91], [-0.336, 1.376, 17.729], [6.972, 2.888, 22.086], [5.23, 10.721, 23.188], [7.42, 5.35, 19.792], [3.619, 9.117, 17.559], [5.224, 1.479, 21.605], [6.968, 6.765, 23.564], [6.977, 8.139, 22.092], [3.474, 1.513, 23.561], [1.718, 4.0, 21.807], [8.726, 1.479, 21.601], [1.713, 6.728, 21.609], [3.464, 8.073, 19.946], [6.735, 2.891, 19.961], [6.159, 11.223, 16.265], [9.476, 4.987, 10.389], [-0.029, 6.761, 23.569], [1.728, 10.722, 23.193], [0.939, 10.588, 18.931], [8.719, 4.006, 21.799], [6.134, 4.429, 13.549], [5.44, 4.742, 19.396], [8.097, 1.784, 17.983], [1.466, 4.878, 9.606], [-0.615, 5.354, 19.134], [0.334, 6.261, 9.356], [8.488, 7.275, 17.426], [6.934, 0.59, 12.325], [7.715, 4.494, 15.222], [6.738, 6.332, 16.42], [10.126, 8.218, 16.213], [4.942, 2.587, 17.813], [6.128, 10.299, 18.869], [10.146, 3.895, 12.687], [9.496, 1.599, 15.705], [9.436, 9.947, 17.572], [2.149, 0.644, 13.878], [9.939, 3.852, 14.979], [6.991, 8.054, 19.859], [9.912, 3.68, 17.24], [9.887, 1.752, 11.334], [5.948, 8.727, 12.863]]}, "notes_on_the_results": {"known_limit": "Where our DFT code holds a lanthanide's 4f shell in the core, it uses pslibrary's PAW files with an added f projector. That projector was set by agreement with VASP, so a repeat in VASP isn't wholly independent. "}, "run_times": ["melt and quench of 2 cells with the learned potential PET-MAD, 64 runs (166 atoms): 2,069 to 6,482 s each on 4 vCPUs (AMD EPYC, Intel Xeon).", "r²SCAN relaxation in our DFT code, 128 runs (166 atoms): 449 to 12,205 s each on 16 vCPUs (AMD EPYC, Intel Xeon).", "HSE06 single point in our DFT code, 3 runs (166 atoms): 586 to 864 s each on 16 vCPUs (AMD EPYC, Intel Xeon)."]}